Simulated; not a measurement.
{"formula": "Sb2AsP", "space_group": "Pm", "property": "band gap", "method": {"name": "HSE06, without phonons or spin–orbit coupling, but for the values that name the coupling", "program": "dft", "known_error": "In our tests HSE06 closed several narrow gaps, of up to 0.3 eV, and an optical one of 0.75 eV. A zero can also be false where the real crystal has a lower symmetry."}, "structure": {"cell": {"a": 4.253, "b": 3.992, "c": 5.839, "beta": 95.01}, "sites": [["Sb", "1a", 0, 0, 0], ["Sb", "1b", 0.4889, 0.5, 0.4875], ["As", "1a", 0.9237, 0, 0.5298], ["P", "1b", 0.407, 0.5, 0.0386]], "relaxed_in": "r²SCAN+rVV10", "starting_structure": "a calculated one from the Alexandria database"}, "values": {"band_gap_eV": 0.0, "band_gap_with_spin_orbit_eV": 0.0}, "ground_state": {"method": "r²SCAN+rVV10", "program": "dft", "energy_above_hull_meV_per_atom": 48, "band_gap_eV": 0.0, "band_gap_with_spin_orbit_eV": 0.0, "magnetic_order": "none"}, "notes_on_the_results": {"notes": ["The valence and conduction bands overlap, by at least 0.63 eV.", "When HSE06 is made self-consistent with spin–orbit coupling, any gap is still under 0.05 eV."]}, "run_times": {"this_property": ["HSE06 single point with band energies (4 atoms, 168 k-points, bands at 11 k-points): 17 s on 16 vCPUs (AMD EPYC).", "HSE06+SOC single point with band energies (4 atoms, 168 k-points, bands at 5 k-points): 2.0 min on 16 vCPUs (AMD EPYC).", "Together these used 36 vCPU-minutes."]}}